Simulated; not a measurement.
{"formula": "Mg2InWO6", "space_group": "P1", "property": "a calculation that gave no result", "of": {"calculation": "magnetocrystalline anisotropy", "settings": {"functional": "r2SCAN", "self-consistent": false}}, "method": {"name": "magnetocrystalline anisotropy, for the crystal as relaxed in r²SCAN+U (U = 3 eV on W)", "program": "dft"}, "notes": ["The remaining notes are on the crystal's structure and ground state.", "The gap in r²SCAN+U may be too narrow, but a U on Mo or W can also open a gap in a crystal that is really a metal.", "The magnetic orders were compared without spin–orbit coupling, which is strong on W, and can change which is lowest.", "r²SCAN+U can choose the wrong magnetic order, or give one to a crystal that really has none.", "A U can give moments to a compound with one d electron that really has none, as it does the metal SrVO₃, and VO₂, whose ions really pair."], "caution": "The crystal's structure or ground state is in some doubt; see the notes after the results.", "structure": {"cell": {"a": 5.197, "b": 5.23, "c": 5.577, "alpha": 62.21, "beta": 62.53, "gamma": 60.97}, "sites": [["Mg", "1a", 0, 0, 0], ["Mg", "1a", 0.5013, 0.4847, 0.5068], ["In", "1a", 0.2922, 0.2778, 0.1439], ["W", "1a", 0.7945, 0.7934, 0.6183], ["O", "1a", 0.0532, 0.706, 0.8118], ["O", "1a", 0.1832, 0.5998, 0.3284], ["O", "1a", 0.4066, 0.0739, 0.8097], ["O", "1a", 0.6056, 0.8716, 0.3378], ["O", "1a", 0.6928, 0.4071, 0.8166], ["O", "1a", 0.8797, 0.1851, 0.3257]], "relaxed_in": "r²SCAN+U (U = 3 eV on W)", "starting_structure": "a calculated one from the Alexandria database"}, "ground_state": {"method": "r²SCAN+U", "program": "dft", "energy_above_hull_meV_per_atom": 60, "magnetic_order": "ferromagnetic"}, "notes_on_the_results": {"notes": ["The anisotropy is not settled, since second variation couldn't be solved, and self-consistent runs alone aren't made for an order of so low a symmetry. The finest k-mesh has 150 points, with a smearing of 0.05 eV.", "The remaining notes are on the crystal's structure and ground state.", "The lowest calculated mixture of competing phases rests on the fitted energy of W, with which that metal's compounds are usually off by 0.1 eV for each of its atoms, and seldom by over 0.3. Alloys and other metal-rich compounds of W are left out in r²SCAN+U, and one of them might lower the mixture."]}, "run_times": {"this_calculation": ["r²SCAN single point with force-theorem magnetic anisotropy, stopped by an error (10 atoms, 100 k-points, spin-polarised): 30 s on 16 vCPUs (AMD EPYC).", "r²SCAN single point (10 atoms, 100 k-points, spin-polarised): 35 s on 4 vCPUs (AMD EPYC).", "r²SCAN single point (10 atoms, 150 k-points, spin-polarised): 20 s on 16 vCPUs (AMD EPYC).", "pymatgen, Ewald sums of magnetic dipoles: 1 s on 4 vCPUs (AMD EPYC).", "Together these used 16 vCPU-minutes."]}}